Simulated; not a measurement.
{"formula": "TiTa8W2", "space_group": "C2/m", "property": "magnetic moments under pressure", "method": {"name": "r²SCAN, from cells of slightly less and more volume with the shape and atoms relaxed, at 0 K", "program": "dft", "known_error": "In our tests of r²SCAN on three strongly magnetic metals, the net moment's fall with pressure was within 12% of the measured one in two of them, but three times too small in YFe₂, and in 29 crystals whose d ln m/d ln V was 1 or more, another meta-GGA found no magnetic order in half, and typically differed by a factor of two in the rest."}, "notes": ["The values leave out spin–orbit coupling."], "caution": "The crystal's structure or ground state is in some doubt; see the notes after the results.", "values": {"log_moment_slope_with_log_volume": 20.3, "hydrostatic_bulk_modulus_GPa": 206}, "structure": {"cell": {"a": 13.545, "b": 4.616, "c": 7.106, "beta": 119.85}, "sites": [["Ti", "2a", 0, 0, 0], ["Ta", "4i", 0.0955, 0, 0.458], ["Ta", "4i", 0.1828, 0, 0.9215], ["Ta", "4i", 0.3591, 0, 0.8064], ["Ta", "4i", 0.452, 0, 0.2688], ["W", "4i", 0.2726, 0, 0.361]], "relaxed_in": "r²SCAN", "starting_structure": "a calculated one from the Alexandria database"}, "ground_state": {"method": "r²SCAN", "program": "dft", "energy_above_hull_meV_per_atom": 23, "magnetic_order": "antiferromagnetic", "kind_of_order_is_decided_in_this_method": false}, "notes_on_the_results": {"notes": ["With 2% less and more volume (steps of 0.02 in ln V), and the shape and atoms relaxed, in the same magnetic order, the pressure changes by +4.26 and −3.96 GPa, which is a bulk modulus of 206 GPa. Each 1% of volume changes a by 0.31%, b by 0.34% and c by 0.35%, and the angles too.", "The integral of the spin density's size, which is 0.09 μB per atom, changes by −50.28% when squeezed and by +31.09% when stretched, so d ln m/d ln V is 20.34.", "The remaining notes are on the crystal's structure and ground state.", "The magnetic order is undecided, since the lowest states are too close to rank with confidence. Only some starts reach its moments, and DFT often gives such a metal moments that the real one lacks, so this one's may not be real."]}, "run_times": {"this_property": ["r²SCAN relaxation in a fixed cell, 8 runs (22 atoms, 288 k-points, spin-polarised): from 2.1 min (3 steps) to 4.2 min (4 steps) on 16 vCPUs (AMD EPYC), summing to 26 min."]}}